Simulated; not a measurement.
{"material": "Fd-3m ZrMo₂(111) on I4/mcm Zr₂Ni(110)", "family": "joints between two conductors", "design": {"substrate": "Zr2Ni", "film": "ZrMo2", "fit": 1}, "method": "One abrupt interface between two stoichiometric slabs in vacuum, at 0 K, with the film strained to the substrate. Indices are on the axes of each space group's standard setting. Each crystal was relaxed beforehand in r²SCAN+rVV10 in VASP. The learned potential PET-MAD ranked its faces and endings, and with D3 chose the arrangement, and but for magnetic metals and some other magnets set the film's thinning and inner displacements and each slab's far face, which DFT holds as they are. r²SCAN+rVV10 in our DFT code (PAW, 480 eV, dipole correction) relaxed up to 6 Å on each side of the interface, and the same atoms of each slab alone, for up to three pairs of endings. The values are those of the pair with the highest work of separation less the cost of its two cuts, which is the potential's less what the bare slabs gain in DFT.", "check_against_measurements": {"summary": "The works were compared with published values for 30 pairs. The 6 pairs of solid elements, whose values rest on estimated surface energies, were 0.27 J/m² off (root mean square), but the 24 of a metal on a carbide, nitride or boride, mostly measured as liquid drops and then raised by 28% (the median by which the solid metals' calculated surface energies exceed their liquids' measured surface tensions), were 1.3 J/m² too high on average, and their differences hardly beat predicting none (1.15 against 1.26 J/m²). The work functions of 41 faces, nearly all of elements, were 0.31 eV off, and 0.11 eV too low on average. Works between other compounds, and the distance, are unchecked. About a fifth of the library was added after this comparison: most of its magnets, ordered alloys and semimetals, every crystal of over 24 atoms, and those with Pr, Nd or a noble gas.", "properties": {"work of separation": {"bar": "missed, with an error in a change of 1.18 J/m², against a bar of 0.45 and 1.44 for predicting no change", "least_change_taken_as_resolved": "1.45 J/m²"}, "contact potential": {"bar": "missed, with an error in a change of 0.41 eV, against a bar of 0.30 and 0.82 for predicting no change", "least_change_taken_as_resolved": "0.45 eV"}}}, "warnings": ["Nothing tests how far the two crystals would react in time, or whether this interface could be grown. Other faces, endings or oxygen contents can give very different values."], "substrate": {"formula": "Zr2Ni", "space_group": "I4/mcm", "lattice_lengths_A": [6.451, 6.451, 5.235], "face": "(110)", "cells_in_the_ending": 1, "outer_planes_before_relaxing": "Zr₂, Zr at 1.5 Å, Ni₂ at 2.3 Å", "on_the_relaxed_bare_face": "each element's outermost atom lies at a depth of 0.0 Å for Zr and 2.1 Å for Ni", "bare_work_function_eV": 3.5}, "film": {"formula": "ZrMo2", "space_group": "Fd-3m", "lattice_lengths_A": [7.587, 7.587, 7.587], "face": "(111)", "cells_in_the_ending": 1, "outer_planes_before_relaxing": "Mo₃, Zr at 1.6 Å, Mo at 2.2 Å, Zr at 2.7 Å", "on_the_relaxed_bare_face": "each element's outermost atom lies at a depth of 0.0 Å for Mo and 1.5 Å for Zr", "note": "The lattice lengths are the unstrained crystal's, and the bare levels the strained film's.", "bare_work_function_eV": 4.84}, "fit": "1 cell of ZrMo₂(111) on 1 of Zr₂Ni(110), with [1-10] along [001], in 23.9 Å² and 36 atoms; the film is strained by −1.8% and −2.4% in the plane and +1.6% along its normal", "values": {"work_of_separation_J_per_m2": 5.56, "shortest_distance_across_A": 2.79, "contact_potential_eV": 1.34}, "standard_errors": {}, "definitions": {"work_of_separation_J_per_m2": "The energy to part the interface into two relaxed slabs, with the film still strained.", "shortest_distance_across_A": "The shortest distance between an atom of the substrate and one of the film.", "contact_potential_eV": "The film's work function less the substrate's, on the bare faces that join."}, "search": ["the learned potential PET-MAD, with D3's dispersion, relaxed 48 placings of 6 pairs of endings, and has a work of separation of 5.66 J/m² for this one", "Zr₂Ni ends, before relaxing and in one cell of its face, in Zr₂, Zr at 1.5 Å, Ni₂ at 2.3 Å", "ZrMo₂ ends, before relaxing and in one cell of its face, in Mo₃, Zr at 1.6 Å, Mo at 2.2 Å, Zr at 2.7 Å"], "other_endings": ["in the same DFT with Zr₂Ni ending in Zr, Ni₂ at 0.8 Å, Zr at 1.6 Å, which ranks 0.65 J/m² behind: contact potential +1.23 eV and work of separation 4.91 J/m², with a bare work function of 3.61 eV for Zr₂Ni and Mo–Ni nearest across (its joined cell's furthest atom, of Zr, moved 0.43 Å)", "in the same DFT with ZrMo₂ ending in Zr, Mo₃ at 1.6 Å, which ranks 0.78 J/m² behind: contact potential −0.60 eV and work of separation 4.96 J/m², with a bare work function of 2.90 eV for ZrMo₂ and Zr–Zr nearest across (its joined cell's furthest atom, of Zr, moved 0.12 Å)"], "bonding": "shortest distance across 2.79 Å (Mo–Zr, the film's atom first); contacts within 1.17 times their covalent radii and 0.7 Å of both atoms' shortest: Mo–Zr 50.3 per nm² at 2.79–3.38 Å, Zr–Zr 4.2 per nm² at 3.34 Å", "structure": {"cell_A": [[5.235, 0.0, 0.0], [2.618, 4.561, 0.0], [0.0, 0.0, 40.32]], "symbols": "Zr Ni Ni Zr Zr Zr Zr Ni Ni Zr Zr Zr Zr Ni Ni Zr Zr Zr Zr Mo Zr Mo Mo Mo Zr Mo Zr Mo Mo Mo Zr Mo Zr Mo Mo Mo", "substrate_atoms": 18, "positions_from_the_learned_potential_A": [[5.23, 2.28, 7.41], [1.31, 0.0, 8.05], [3.92, 0.0, 8.05], [2.62, 2.28, 8.89], [5.23, 3.77, 10.3], [5.23, 0.79, 10.3], [2.62, 2.28, 11.83], [3.93, 0.0, 12.63], [1.31, 0.0, 12.63], [5.24, 2.28, 13.41], [2.62, 3.78, 14.9], [2.61, 0.78, 14.92], [5.24, 2.3, 16.42], [1.25, 0.1, 17.17], [3.99, 0.09, 17.18], [2.62, 2.35, 18.43], [5.23, 3.85, 19.07], [5.24, 0.85, 19.75], [5.22, 0.83, 32.91], [5.22, 3.86, 32.43], [2.61, 2.35, 31.92], [3.91, 0.07, 30.28], [5.22, 2.34, 30.28], [1.29, 0.07, 30.28], [2.6, 2.35, 28.62], [5.22, 0.83, 28.07], [5.22, 3.87, 27.51], [1.3, 1.59, 25.85], [2.61, 3.87, 25.85], [3.92, 1.59, 25.85], [5.23, 3.87, 24.19], [2.61, 2.35, 23.63], [5.23, 0.83, 23.08], [3.92, 3.11, 21.41], [2.61, 0.83, 21.41], [6.55, 3.11, 21.41]], "relaxed_positions_A": [[5.23, 2.28, 7.41], [1.31, 0.0, 8.05], [3.92, 0.0, 8.05], [2.62, 2.28, 8.89], [5.23, 3.77, 10.3], [5.23, 0.79, 10.3], [2.62, 2.28, 11.83], [3.93, 0.0, 12.63], [1.31, 0.0, 12.63], [5.24, 2.28, 13.41], [2.61, 3.76, 14.91], [2.62, 0.75, 14.92], [5.23, 2.3, 16.4], [1.24, 0.11, 17.17], [3.99, 0.11, 17.17], [2.61, 2.37, 18.39], [5.23, 3.85, 19.05], [5.23, 0.85, 19.73], [5.23, 0.82, 32.95], [5.23, 3.86, 32.47], [2.62, 2.34, 31.96], [3.92, 0.06, 30.33], [5.23, 2.34, 30.33], [1.3, 0.06, 30.32], [2.61, 2.35, 28.67], [5.23, 0.82, 28.12], [5.23, 3.86, 27.55], [1.3, 1.59, 25.88], [2.62, 3.87, 25.87], [3.92, 1.59, 25.88], [5.24, 3.88, 24.2], [2.62, 2.36, 23.64], [5.23, 0.84, 23.07], [3.92, 3.11, 21.4], [2.62, 0.84, 21.41], [6.55, 3.11, 21.39]], "largest_force_eV_per_A": 0.015}, "run_times": ["structure search with the learned potential PET-MAD and D3 (36 atoms): 165 s on 16 vCPUs (AMD EPYC).", "r²SCAN+rVV10 relaxation of a slab in our DFT code, 7 runs (18 to 36 atoms): 32 to 120 s each on 16 vCPUs (AMD EPYC, Intel Xeon).", "r²SCAN+rVV10 single point of a slab in our DFT code, 7 runs (18 to 36 atoms): 21 to 100 s each on 16 vCPUs (AMD EPYC, Intel Xeon)."]}